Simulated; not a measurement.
{"series": "Capture at the levels of Hf_Al–H_i in α-Al₂O₃", "what_changes": "the charge", "about": "These values are gathered from the members' own records, and the series may have further members that aren't given here. A pair of members is compared in the methods that have both. The methods disagree on it if two put it in opposite orders, each by more than any stated margin, and it's otherwise too close to tell if one is within that margin. Signs are counted likewise. A percentage is null where the mean size is within the margin. Agreement between methods doesn't show that they're right.", "quantities": [{"quantity": "the level above the valence band, in eV", "methods_and_checks": ["DFT, in supercells of 120 to 224 sites, with the screened hybrid HSE06, r²SCAN with 1/ε∞ of exact exchange (DD-r²SCAN), the middle-range hybrid HISS and plain r²SCAN. Each has its own band edges and its own curves, along the line between the two charges' minima. A small v is a vacancy. HSE06's levels passed their lab check, missing 55 measured ones, mostly in Si, Ge and GaN, by 0.13 eV on average (10% of the gap), while HISS's and r²SCAN's failed it. HSE06's differences within a host missed by 0.14 eV, nearly their own mean size, its only three in oxides were about 0.4 eV too shallow, and no gate oxide or silicon nitride was checked."], "members": [{"member": "(+1/0)", "note": "+1 is never the stable charge.", "HSE06": 3.16, "DD-r²SCAN": 4.22, "HISS": 3.75, "r²SCAN": 2.41}, {"member": "(0/-1)", "HSE06": 7.54, "DD-r²SCAN": 8.6, "HISS": 8.21, "r²SCAN": 6.77}], "agreement": {"margin": 0.03, "all methods": {"on_each_member's_sign": {"agree": 2, "disagree": 0}, "on_each_pair's_order": {"disagree": 0}}, "DD-r²SCAN against HSE06": {"on_each_member's_sign": {"agree": 2, "disagree": 0}, "on_each_pair's_order": {"disagree": 0}, "mean_difference": 1.06, "mean_absolute_difference_as_percent_of_the_mean_size": 19.8, "mean_absolute_difference_in_changes_between_members_as_percent_of_their_mean_size": 0.0}, "HISS against HSE06": {"on_each_member's_sign": {"agree": 2, "disagree": 0}, "on_each_pair's_order": {"disagree": 0}, "mean_difference": 0.63, "mean_absolute_difference_as_percent_of_the_mean_size": 11.8, "mean_absolute_difference_in_changes_between_members_as_percent_of_their_mean_size": 1.8}, "r²SCAN against HSE06": {"on_each_member's_sign": {"agree": 2, "disagree": 0}, "on_each_pair's_order": {"disagree": 0}, "mean_difference": -0.76, "mean_absolute_difference_as_percent_of_the_mean_size": 14.2, "mean_absolute_difference_in_changes_between_members_as_percent_of_their_mean_size": 0.5}}}, {"quantity": "the mean of the two charges' relaxation energies, in eV", "methods_and_checks": ["DFT, in supercells of 120 to 224 sites, with the screened hybrid HSE06, r²SCAN with 1/ε∞ of exact exchange (DD-r²SCAN), the middle-range hybrid HISS and plain r²SCAN. Each has its own band edges and its own curves, along the line between the two charges' minima. A small v is a vacancy. These missed their lab check: 20 in HSE06, mostly in GaN, were too large by 0.17 eV on average (53% of their mean), as an offset and not a factor, though changes within a host were good to 28%."], "members": [{"member": "(+1/0)", "note": "+1 is never the stable charge.", "HSE06": 1.74, "DD-r²SCAN": 1.88, "HISS": 1.89, "r²SCAN": 1.65}, {"member": "(0/-1)", "note": "r²SCAN's rests on an extended curve.", "HSE06": 1.11, "DD-r²SCAN": 1.17, "HISS": 1.15, "r²SCAN": 1.13}], "agreement": {"margin": 0.03, "all methods": {"on_each_member's_sign": {"agree": 2, "disagree": 0}, "on_each_pair's_order": {"disagree": 0}}, "DD-r²SCAN against HSE06": {"on_each_member's_sign": {"agree": 2, "disagree": 0}, "on_each_pair's_order": {"disagree": 0}, "mean_difference": 0.1, "mean_absolute_difference_as_percent_of_the_mean_size": 7.0, "mean_absolute_difference_in_changes_between_members_as_percent_of_their_mean_size": 12.7}, "HISS against HSE06": {"on_each_member's_sign": {"agree": 2, "disagree": 0}, "on_each_pair's_order": {"disagree": 0}, "mean_difference": 0.095, "mean_absolute_difference_as_percent_of_the_mean_size": 6.7, "mean_absolute_difference_in_changes_between_members_as_percent_of_their_mean_size": 17.5}, "r²SCAN against HSE06": {"on_each_member's_sign": {"agree": 2, "disagree": 0}, "on_each_pair's_order": {"disagree": 0}, "mean_difference": -0.035, "mean_absolute_difference_as_percent_of_the_mean_size": 3.9, "mean_absolute_difference_in_changes_between_members_as_percent_of_their_mean_size": 17.5}}}, {"quantity": "the classical barrier to capturing an electron, in eV, where the level is in the gap and the curves give one under 2.5", "methods_and_checks": ["DFT, in supercells of 120 to 224 sites, with the screened hybrid HSE06, r²SCAN with 1/ε∞ of exact exchange (DD-r²SCAN), the middle-range hybrid HISS and plain r²SCAN. Each has its own band edges and its own curves, along the line between the two charges' minima. A small v is a vacancy. These missed their lab check: half of 16 in HSE06 were 0.12 to 2.3 eV where the measured activation energy is under 0.09, so a high one doesn't show that the real capture is slow."], "members": [{"member": "(+1/0)", "note": "+1 is never the stable charge."}, {"member": "(0/-1)", "note": "DD-r²SCAN's and HISS's rest on an extended curve.", "HSE06": 0.06, "DD-r²SCAN": 0.03, "HISS": 0.0}]}]}